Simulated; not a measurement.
{"material": "Na(110) on B-ended ScB₂(11−21) (aluminium diboride structure)", "family": "metal films on borides", "design": {"metal": "Na(110)", "substrate": "ScB2(11-21):B"}, "interface": "Na(110) on B-ended ScB₂(11−21) (aluminium diboride structure)", "metal_structure": "bcc", "model": "A clean film on a clean face, at 0 K. It is strained to a common cell with at least six of its atoms to a layer, and never to a smaller one or a multiple of that, even where the two lattices match, so it usually meets the face at many different sites. The work of adhesion is the work to part them, or twice the metal's surface energy if that is less. The contact angle follows from it by the Young–Dupré equation.", "method": "r²SCAN+rVV10 with PAW at 450 eV, in the DFT code. The learned potential PET-MAD searched for the face's reconstruction and the film's placing, and DFT relaxed the lowest that it found, with the ceramic's lower half held and the film's outer layers rigid. There is no dipole correction. Each material's crystal and surface energy, and an insulator's band edges, were calculated once beforehand, and aren't among this design's timed runs.", "check_against_measurements": {"summary": "The work of adhesion was compared with published wetting, mostly read at second hand (Samsonov 1973, Passerone 2006 and 2007, and others). Nearly all is of liquid drops, whose works were divided by 0.78, the median ratio of the liquids' measured tensions to the calculated surface energies. On 18 pairs, changes were 1.21 J/m² off, against 1.36 for predicting none. All 18 were calculated to wet fully, though 13 were measured at over 90°, perhaps on oxidised faces. Each value is then twice the metal's surface energy, whatever the substrate. With one disputed pair, Cu on TiB₂, the method is no better than predicting no change. The height is unchecked. Those pairs are all on TiB₂, ZrB₂ and HfB₂, so the other borides are unchecked, as are films of Sb, Bi and compounds.", "properties": {"work of adhesion": {"bar": "missed, with an error in a change of 1.21 J/m² where at most 0.45 was allowed, and 55% of signs right where 80% were needed", "least_change_taken_as_resolved": "1.3 J/m²"}}}, "known_limit": "The work to part is the strained film's, while the metal's surface energy is the unstrained one. The contact angle, the cap on the work of adhesion and any interface energy therefore mix the two, and may be biased where the strain changes the film's area by over 5%, as it does in this cell. The size of that bias wasn't calculated.", "warnings": ["This face's ending names its highest atoms, or an ionic crystal's highest cation, which needn't make up its whole outer plane."], "caution": "Some of these results are doubtful; see the notes after them.", "work_of_adhesion_J_per_m2": 0.53, "work_to_part_J_per_m2": 1.65, "work_to_part_before_sides_relax_J_per_m2": 2.02, "work_to_part_by_PET_MAD_J_per_m2": 1.51, "given_back_as_sides_relax_J_per_m2": {"film": 0.26, "ceramic": 0.1}, "contact_angle_degrees": 0, "metal_surface_energy_J_per_m2": 0.26, "ceramic_surface_energy_mean_of_both_faces_J_per_m2": 3.21, "first_layer_above_highest_ceramic_atom_angstrom": 1.85, "first_layer_to_nearest_ceramic_atom": {"Na–B": {"least_angstrom": 2.66, "mean_angstrom": 2.72, "film_atoms": 9, "film_atoms_near_the_least": 9, "near_means_within_angstrom": 0.35}, "Na–Sc": {"least_angstrom": 3.27, "mean_angstrom": 3.43, "film_atoms": 9, "film_atoms_near_the_least": 7, "near_means_within_angstrom": 0.35}}, "in_the_top_angstrom_of_a_cell_of_the_bare_face": "2 B and 1 Sc", "area_angstrom2": 104.7, "film_principal_strains": [-0.0114, -0.0604], "angle_as_laid_between_film_shortest_in_plane_bond_and_face_shortest_repeat_degrees": 8.0, "k_mesh": [3, 2, 1], "crystals": ["ScB₂ is indexed in P6/mmm, with a = 3.139 Å, c = 3.518 Å, as DFT relaxed it. It started from the Crystallography Open Database's entry 1510831, which PET-MAD relaxed first."], "structure_relaxed_by_PET_MAD": {"cell_angstrom": [[1.556, 8.885, 0.0], [-11.009, 4.443, 0.0], [0.0, 0.0, 30.069]], "elements": ["B", "B", "B", "B", "B", "B", "B", "B", "B", "B", "Sc", "Sc", "Sc", "Sc", "Sc", "B", "B", "B", "B", "B", "B", "B", "B", "B", "B", "Sc", "Sc", "Sc", "Sc", "Sc", "B", "B", "B", "B", "B", "B", "B", "B", "B", "B", "Sc", "Sc", "Sc", "Sc", "Sc", "B", "B", "B", "B", "B", "B", "B", "B", "B", "B", "Sc", "Sc", "Sc", "Sc", "Sc", "B", "B", "B", "B", "B", "B", "B", "B", "B", "B", "Sc", "Sc", "Sc", "Sc", "Sc", "B", "B", "B", "B", "B", "B", "B", "B", "B", "B", "Sc", "Sc", "Sc", "Sc", "Sc", "Na", "Na", "Na", "Na", "Na", "Na", "Na", "Na", "Na", "Na", "Na", "Na", "Na", "Na", "Na", "Na", "Na", "Na", "Na", "Na", "Na", "Na", "Na", "Na", "Na", "Na", "Na", "Na", "Na", "Na", "Na", "Na", "Na", "Na", "Na", "Na"], "positions_angstrom": [[-2.75, 4.282, 13.199], [-4.339, 8.732, 13.184], [-7.472, 4.293, 13.181], [-9.045, 8.736, 13.178], [0.395, 8.723, 13.19], [-3.411, 10.04, 13.188], [-6.548, 5.601, 13.18], [-8.128, 10.05, 13.183], [-0.242, 1.146, 13.188], [-1.835, 5.597, 13.196], [-5.171, 3.651, 12.697], [-6.751, 8.099, 12.69], [-8.326, 12.535, 12.687], [-0.461, 3.653, 12.691], [-2.041, 8.095, 12.693], [-3.898, 1.664, 11.954], [-5.483, 6.11, 11.94], [-7.06, 10.552, 11.937], [-10.194, 6.11, 11.947], [-0.769, 6.106, 11.95], [-2.872, 3.111, 11.96], [-4.456, 7.561, 11.942], [-7.588, 3.12, 11.94], [-9.169, 7.562, 11.946], [0.26, 7.556, 11.95], [-1.587, 1.12, 11.178], [-3.168, 5.562, 11.176], [-4.745, 10.008, 11.17], [-7.882, 5.566, 11.168], [-9.462, 10.008, 11.169], [-1.827, 3.515, 10.511], [-3.406, 7.959, 10.507], [-6.541, 3.517, 10.506], [-8.121, 7.96, 10.504], [1.307, 7.959, 10.507], [-2.368, 9.427, 10.51], [-5.504, 4.985, 10.507], [-7.084, 9.429, 10.506], [-10.221, 4.986, 10.508], [-0.793, 4.984, 10.511], [-4.19, 2.96, 9.785], [-5.772, 7.404, 9.779], [-7.351, 11.847, 9.779], [0.523, 2.96, 9.782], [-1.057, 7.402, 9.783], [-1.336, 9.817, 9.064], [-4.471, 5.374, 9.064], [-6.051, 9.817, 9.064], [-9.186, 5.374, 9.064], [0.244, 5.374, 9.064], [-1.847, 2.413, 9.064], [-3.426, 6.855, 9.064], [-5.005, 11.298, 9.064], [-8.141, 6.855, 9.064], [-9.72, 11.298, 9.064], [-0.516, 0.364, 8.363], [-2.096, 4.807, 8.363], [-3.675, 9.25, 8.363], [-6.81, 4.807, 8.363], [-8.39, 9.25, 8.363], [-5.509, 2.782, 7.606], [-7.089, 7.225, 7.606], [-8.668, 11.668, 7.606], [-0.794, 2.782, 7.606], [-2.374, 7.225, 7.606], [-4.467, 4.26, 7.607], [-6.047, 8.702, 7.607], [-9.182, 4.26, 7.607], [0.248, 4.26, 7.607], [-1.332, 8.702, 7.607], [-3.152, 2.225, 6.86], [-4.732, 6.668, 6.86], [-6.311, 11.11, 6.86], [-9.447, 6.668, 6.86], [-0.017, 6.668, 6.86], [-0.212, 9.096, 6.289], [-3.348, 4.654, 6.289], [-4.927, 9.096, 6.289], [-8.063, 4.654, 6.289], [-9.642, 9.096, 6.289], [-0.79, 1.596, 6.289], [-2.37, 6.038, 6.289], [-3.949, 10.481, 6.289], [-7.085, 6.038, 6.289], [-8.664, 10.481, 6.289], [-5.724, 4.04, 5.5], [-7.304, 8.483, 5.5], [-8.883, 12.925, 5.5], [-1.009, 4.04, 5.5], [-2.589, 8.483, 5.5], [-8.166, 9.279, 15.791], [-9.577, 13.376, 15.842], [-10.573, 10.741, 14.356], [-7.41, 15.247, 14.353], [-12.089, 15.182, 14.428], [-14.76, 13.595, 15.802], [-13.711, 19.647, 14.339], [-16.844, 15.248, 14.337], [-5.205, 13.61, 15.804], [-5.918, 9.505, 18.661], [-7.132, 12.608, 18.552], [-10.103, 10.431, 18.554], [-7.146, 15.999, 18.486], [-10.535, 15.398, 18.579], [-12.899, 12.51, 18.46], [-11.531, 18.133, 15.976], [-14.04, 16.098, 18.382], [-14.458, 19.549, 18.475], [-7.81, 10.16, 21.592], [-8.514, 13.615, 21.592], [-11.48, 11.64, 21.592], [-9.219, 17.07, 21.592], [-12.184, 15.096, 21.592], [-15.149, 13.121, 21.592], [-12.889, 18.551, 21.592], [-15.854, 16.576, 21.592], [-5.549, 15.589, 21.592], [-5.975, 9.419, 24.569], [-6.68, 12.874, 24.569], [-9.645, 10.9, 24.569], [-7.384, 16.33, 24.569], [-10.349, 14.355, 24.569], [-13.314, 12.381, 24.569], [-11.054, 17.811, 24.569], [-14.019, 15.836, 24.569], [-14.724, 19.291, 24.569]]}, "structure_relaxed_by_DFT": {"cell_angstrom": [[1.556, 8.885, 0.0], [-11.009, 4.443, 0.0], [0.0, 0.0, 30.069]], "elements": ["B", "B", "B", "B", "B", "B", "B", "B", "B", "B", "Sc", "Sc", "Sc", "Sc", "Sc", "B", "B", "B", "B", "B", "B", "B", "B", "B", "B", "Sc", "Sc", "Sc", "Sc", "Sc", "B", "B", "B", "B", "B", "B", "B", "B", "B", "B", "Sc", "Sc", "Sc", "Sc", "Sc", "B", "B", "B", "B", "B", "B", "B", "B", "B", "B", "Sc", "Sc", "Sc", "Sc", "Sc", "B", "B", "B", "B", "B", "B", "B", "B", "B", "B", "Sc", "Sc", "Sc", "Sc", "Sc", "B", "B", "B", "B", "B", "B", "B", "B", "B", "B", "Sc", "Sc", "Sc", "Sc", "Sc", "Na", "Na", "Na", "Na", "Na", "Na", "Na", "Na", "Na", "Na", "Na", "Na", "Na", "Na", "Na", "Na", "Na", "Na", "Na", "Na", "Na", "Na", "Na", "Na", "Na", "Na", "Na", "Na", "Na", "Na", "Na", "Na", "Na", "Na", "Na", "Na"], "positions_angstrom": [[-2.737, 4.289, 13.176], [-4.322, 8.734, 13.168], [-7.457, 4.294, 13.167], [-9.031, 8.733, 13.167], [0.398, 8.728, 13.174], [-3.406, 10.026, 13.17], [-6.542, 5.585, 13.168], [-8.12, 10.028, 13.168], [-0.247, 1.135, 13.176], [-1.827, 5.581, 13.177], [-5.178, 3.653, 12.699], [-6.757, 8.095, 12.698], [-8.335, 12.536, 12.7], [-0.465, 3.651, 12.702], [-2.043, 8.096, 12.701], [-3.938, 1.684, 11.908], [-5.518, 6.127, 11.904], [-7.097, 10.571, 11.902], [-10.235, 6.126, 11.909], [-0.805, 6.125, 11.908], [-2.908, 3.143, 11.912], [-4.489, 7.588, 11.904], [-7.624, 3.146, 11.904], [-9.204, 7.587, 11.907], [0.225, 7.585, 11.908], [-1.6, 1.127, 11.193], [-3.18, 5.57, 11.191], [-4.759, 10.014, 11.187], [-7.895, 5.572, 11.188], [-9.474, 10.013, 11.188], [-1.828, 3.519, 10.494], [-3.407, 7.962, 10.492], [-6.543, 3.52, 10.491], [-8.123, 7.962, 10.491], [1.307, 7.962, 10.492], [-2.372, 9.427, 10.495], [-5.508, 4.984, 10.493], [-7.088, 9.427, 10.493], [-10.224, 4.984, 10.495], [-0.794, 4.984, 10.495], [-4.198, 2.963, 9.787], [-5.778, 7.406, 9.784], [-7.358, 11.849, 9.784], [0.516, 2.963, 9.786], [-1.064, 7.405, 9.786], [-1.336, 9.817, 9.064], [-4.471, 5.374, 9.064], [-6.051, 9.817, 9.064], [-9.186, 5.374, 9.064], [0.244, 5.374, 9.064], [-1.847, 2.413, 9.064], [-3.426, 6.855, 9.064], [-5.005, 11.298, 9.064], [-8.141, 6.855, 9.064], [-9.72, 11.298, 9.064], [-0.516, 0.364, 8.363], [-2.096, 4.807, 8.363], [-3.675, 9.25, 8.363], [-6.81, 4.807, 8.363], [-8.39, 9.25, 8.363], [-5.509, 2.782, 7.606], [-7.089, 7.225, 7.606], [-8.668, 11.668, 7.606], [-0.794, 2.782, 7.606], [-2.374, 7.225, 7.606], [-4.467, 4.26, 7.607], [-6.047, 8.702, 7.607], [-9.182, 4.26, 7.607], [0.248, 4.26, 7.607], [-1.332, 8.702, 7.607], [-3.152, 2.225, 6.86], [-4.732, 6.668, 6.86], [-6.311, 11.11, 6.86], [-9.447, 6.668, 6.86], [-0.017, 6.668, 6.86], [-0.212, 9.096, 6.289], [-3.348, 4.654, 6.289], [-4.927, 9.096, 6.289], [-8.063, 4.654, 6.289], [-9.642, 9.096, 6.289], [-0.79, 1.596, 6.289], [-2.37, 6.038, 6.289], [-3.949, 10.481, 6.289], [-7.085, 6.038, 6.289], [-8.664, 10.481, 6.289], [-5.724, 4.04, 5.5], [-7.304, 8.483, 5.5], [-8.883, 12.925, 5.5], [-1.009, 4.04, 5.5], [-2.589, 8.483, 5.5], [-8.177, 9.208, 15.804], [-9.788, 13.436, 15.881], [-10.574, 10.76, 14.364], [-7.448, 15.236, 14.393], [-12.138, 15.23, 14.422], [-14.631, 13.584, 15.8], [-13.729, 19.664, 14.369], [-16.864, 15.249, 14.366], [-5.124, 13.593, 15.828], [-5.871, 9.466, 18.6], [-7.253, 12.514, 18.408], [-10.144, 10.306, 18.529], [-7.026, 15.931, 18.48], [-10.49, 15.611, 18.534], [-12.796, 12.585, 18.456], [-11.434, 18.139, 15.967], [-14.042, 16.108, 18.312], [-14.338, 19.548, 18.461], [-7.805, 10.158, 21.589], [-8.509, 13.614, 21.589], [-11.475, 11.639, 21.589], [-9.214, 17.069, 21.589], [-12.179, 15.094, 21.589], [-15.144, 13.12, 21.589], [-12.884, 18.55, 21.589], [-15.849, 16.575, 21.589], [-5.544, 15.588, 21.589], [-5.97, 9.418, 24.565], [-6.674, 12.873, 24.565], [-9.64, 10.899, 24.565], [-7.379, 16.328, 24.565], [-10.344, 14.354, 24.565], [-13.31, 12.38, 24.565], [-11.049, 17.809, 24.565], [-14.014, 15.835, 24.565], [-14.719, 19.29, 24.565]]}, "work_of_adhesion_is_capped": "The calculated work to part is larger than the metal's own work of cohesion, so the work of adhesion is the latter. The work to part is the interface's, and a margin of under about 0.1 J/m² doesn't settle which would break first.", "notes_on_the_results": {"warnings": ["The first layer's atoms have moved sideways against one another by 1.4 Å in rms, so that layer has turned or rearranged under the rest of the film, and the results are for that structure. In PET-MAD this placing takes 1.51 J/m² to part, against a median of 1.46 for all 16.", "Relaxed from where they part, the two sides would give 1.78 J/m². The work to part is less, since a side lies lower when it's relaxed as it was first made.", "In every placing that PET-MAD tried, some atom left its layer, so this interface is not abrupt."]}, "run_times": ["search of a film's placings with PET-MAD (126 atoms): 145 s on 16 vCPUs (AMD EPYC).", "r²SCAN+rVV10 relaxation of a slab, 5 runs (36 to 126 atoms): 50 to 476 s each on 16 vCPUs (AMD EPYC, Intel Xeon)."]}